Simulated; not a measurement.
{"property": "segregation of a dopant, solute or vacancy to a planar fault", "host": "Pt", "host_structure": "fcc", "fault": "intrinsic stacking fault on (1 1 1)", "guest": "Ag on a site of Pt", "series": ["Guests on sites of Pt at the intrinsic stacking fault on (1 1 1) in fcc Pt"], "definition": "A segregation energy is that of the cell with the guest at a site, less that with it at the reference, 12.6 Å from the fault's middle. A negative one means that the fault binds the guest.", "method": "r²SCAN, with plane waves and PAW, in a fixed periodic cell of 132 sites, in which the faults lie 25 Å apart and the guest 9.7 Å from its images. The learned potential PET-MAD, which knows no charge, relaxed 15 starts, with the guest or its neighbours pushed off each site. r²SCAN relaxed every atom, from each ideal site, keeping each start's symmetry. The plane waves faded out smoothly about a cutoff of 570 eV, with Gaussian smearing of 0.2 eV, and energies are taken to zero width. It was relaxed on 4×4×1 k-points, and its energy is on 7×7×2. The DFT code's search for lower electronic states ran on each final structure, on the coarser mesh, and included magnetic ones. PBEsol and RPBE repeated the main sites as single points on r²SCAN's structures, at 330 and 330 eV. The structures were scaled by 0.994 for PBEsol and 1.013 for RPBE, which brings the pure host to that functional's own volume. There is no spin–orbit coupling, and no vibration or temperature. Neighbours are listed out to 3.40 Å, or to 1.22 times the nearest one's distance if that is more.", "known_errors": "No segregation energy has been checked directly. The changes that they imply in an intrinsic fault's energy missed their check against four measured alloys of Cu and Ag, with 5 to 10% of solute: all fell, as measured, but the median error was 75% (8 mJ/m²), and the three of Cu fell too far. Wider or longer cells, or denser k-meshes, moved the energies of ten substitutional solutes in nonmagnetic elemental metals by 0.005 eV (5%) on average, and at most by 0.02. Larger cells weren't tried in compounds. A search with three times the starts and no symmetry changed one of 13 cases drawn at random, none of them an interstitial, by over 0.01 eV. That was Ni in TiN, by 0.06, which can leave its site in several directions. A metal's expansion is an estimate, corrected by the finer mesh's stress and a guessed stiffness, and can differ by 0.05 Å from its relaxed structure's.", "segregation_energy_on_the_site_nearest_the_fault's_middle_eV": {"r2SCAN": -0.067, "PBEsol": -0.063, "RPBE": -0.069}, "agreement": "The methods agree on the sign. They span 0.006, or 9% of their mean size.", "sites": [{"height_ang": -1.17, "segregation_energy_eV": {"r2SCAN": -0.067, "PBEsol": -0.063, "RPBE": -0.069}, "r2SCAN": {"without_the_guest": {"stacking": "hexagonal", "neighbours_ang": "6 Pt at 2.787, 3 Pt at 2.806, 3 Pt at 2.832", "bader_charge_e": -0.01}, "neighbours_ang": "6 Pt at 2.803, 6 Pt at 2.828", "move_off_the_site_ang": 0.03, "bader_charge_e": 0.31, "segregation_on_the_coarser_mesh_eV": -0.066}}, {"height_ang": -3.46, "segregation_energy_eV": {"r2SCAN": -0.06, "PBEsol": -0.048, "RPBE": -0.05}, "r2SCAN": {"without_the_guest": {"stacking": "cubic", "neighbours_ang": "3 Pt at 2.781, 6 Pt at 2.787, 3 Pt at 2.806", "bader_charge_e": 0.01}, "neighbours_ang": "6 Pt at 2.794, 6 Pt at 2.808", "move_off_the_site_ang": 0.03, "bader_charge_e": 0.32, "segregation_on_the_coarser_mesh_eV": -0.063}}, {"height_ang": -5.73, "segregation_energy_eV": {"r2SCAN": 0.0}, "r2SCAN": {"without_the_guest": {"stacking": "cubic", "neighbours_ang": "6 Pt at 2.783, 6 Pt at 2.787", "bader_charge_e": 0.0}, "neighbours_ang": "12 Pt at 2.793", "move_off_the_site_ang": 0.01, "bader_charge_e": 0.32, "segregation_on_the_coarser_mesh_eV": -0.01}}, {"height_ang": -10.28, "segregation_energy_eV": {"r2SCAN": 0.0}, "r2SCAN": {"without_the_guest": {"stacking": "cubic", "neighbours_ang": "12 Pt at 2.787", "bader_charge_e": 0.0}, "neighbours_ang": "6 Pt at 2.793, 6 Pt at 2.799", "move_off_the_site_ang": 0.0, "bader_charge_e": 0.32, "segregation_on_the_coarser_mesh_eV": -0.003}}, {"height_ang": -12.56, "role": "the reference", "stands_at_eV": 0.0, "r2SCAN": {"without_the_guest": {"stacking": "cubic", "neighbours_ang": "12 Pt at 2.787", "bader_charge_e": 0.0}, "neighbours_ang": "6 Pt at 2.793, 6 Pt at 2.799", "move_off_the_site_ang": 0.0, "bader_charge_e": 0.32}}], "change_in_the_fault's_energy_for_each_percent_of_those_sites_mJ_per_m2": {"about": "It's an estimate for dilute guests spread at random, with no segregation. One part sums the energies on the 6 atomic planes of Pt nearest the fault, and is uncertain by about 0.7, from the reference alone. The other is from the fault's own stress, as each per cent changes the lattice by +0.026%, taken as alike along all axes.", "r2SCAN": -5.0, "its_parts": {"from_the_sites": -6.0, "from_the_lattice": 1.1}}, "relaxation_volume_at_the_reference_from_the_cell's_pressure_r2SCAN_ang3": 1.2, "clean_fault_r2SCAN": {"energy_mJ_per_m2": 336, "expansion_along_the_normal_ang": 0.08, "volume_for_each_site_ang3": 15.36}, "perfect_crystal_r2SCAN": {"space_group": "Fm-3m (225)", "unstrained_cell_to_which_the_indices_refer": {"a_ang": 3.942, "b_ang": 3.942, "c_ang": 3.942, "alpha": 90.0, "beta": 90.0, "gamma": 90.0}, "bulk_modulus_at_fixed_shape_and_sites_GPa": 271}, "structures_r2SCAN": {"about": "The atoms are those nearest the guest, in Å from it, with z along the fault's normal.", "cell_ang": [[8.361, -4.827, 0.0], [0.0, 9.655, 0.0], [0.0, 0.0, 25.116]], "at_a_height_of_-1.17_ang": ["Ag 0.000 0.000 0.000", "Pt 1.403 2.426 -0.029", "Pt 2.803 0.002 -0.029", "Pt -1.400 -2.428 -0.029", "Pt 1.400 -2.428 -0.029", "Pt -2.803 0.002 -0.029", "Pt -1.403 2.426 -0.029", "Pt 1.395 0.805 -2.323", "Pt 0.000 -1.611 -2.323", "Pt -1.395 0.805 -2.323", "Pt 1.412 0.815 2.312", "Pt 0.000 -1.630 2.312", "Pt -1.412 0.815 2.312", "Pt -2.777 -1.603 2.294", "Pt 2.777 -1.603 2.294", "Pt 0.000 3.207 2.294", "Pt -2.785 -1.608 -2.326", "Pt 2.785 -1.608 -2.326", "Pt 0.000 3.215 -2.326", "Pt 0.000 0.000 4.592", "Pt -4.178 -2.412 -0.036", "Pt 0.000 4.824 -0.036", "Pt 4.178 -2.412 -0.036", "Pt 1.394 -4.026 2.298", "Pt -2.790 3.220 2.298", "Pt 2.784 3.215 -2.335", "Pt 4.176 0.803 -2.335", "Pt -1.393 -4.018 -2.335", "Pt 1.393 -4.018 -2.335", "Pt -4.176 0.803 -2.335"], "at_the_reference": ["Ag 0.000 0.000 0.000", "Pt 1.397 2.419 0.000", "Pt 2.793 0.000 0.000", "Pt -1.397 -2.419 0.000", "Pt 1.397 -2.419 0.000", "Pt -2.793 0.000 0.000", "Pt -1.397 2.419 0.000", "Pt 1.399 0.808 -2.286", "Pt -1.399 -0.808 2.286", "Pt 1.399 -0.808 2.286", "Pt 0.000 -1.615 -2.286", "Pt 0.000 1.615 2.286", "Pt -1.399 0.808 -2.286", "Pt 2.784 1.608 2.272", "Pt -2.784 -1.608 -2.272", "Pt 0.000 -3.215 2.272", "Pt 2.784 -1.608 -2.272", "Pt -2.784 1.608 2.272", "Pt 0.000 3.215 -2.272", "Pt -4.178 -0.803 2.277", "Pt 2.784 3.217 -2.277", "Pt -2.784 -3.217 2.277", "Pt 4.178 0.803 -2.277", "Pt -1.394 -4.020 -2.277", "Pt 2.784 -3.217 2.277", "Pt 1.394 -4.020 -2.277", "Pt 4.178 -0.803 2.277", "Pt -4.178 0.803 -2.277", "Pt -1.394 4.020 2.277", "Pt -2.784 3.217 -2.277"]}, "run_times": ["r²SCAN relaxation of the perfect crystal, in the DFT code (1 atoms): 16 s on 8 vCPUs (AMD EPYC).", "r²SCAN relaxation of a fault, with single points of it and of the perfect crystal, in the DFT code (11 atoms): 445 s on 16 vCPUs (AMD EPYC).", "a search of a guest's sites and forms on the learned potential PET-MAD (132 atoms): 77 s on 16 vCPUs (AMD EPYC).", "r²SCAN runs of the wide cell without a guest, in the DFT code, 2 runs (132 atoms): 134 to 540 s each on 16 vCPUs (AMD EPYC, AMD EPYC 9755).", "r²SCAN relaxation and single point of a guest at one site, in the DFT code, 5 runs (132 atoms): 2,220 to 4,704 s each on 16 vCPUs (Intel Xeon 6975P-C, Intel Xeon Platinum 8259CL, Intel Xeon Platinum 8488C).", "PBEsol search for the perfect crystal's volume, in the DFT code (1 atoms): 5 s on 8 vCPUs (AMD EPYC).", "PBEsol single points on r²SCAN's structures, in the DFT code, 3 runs (132 atoms): 385 to 1,626 s each on 16 vCPUs (Intel Xeon 6975P-C, Intel Xeon Platinum 8259CL).", "RPBE search for the perfect crystal's volume, in the DFT code (1 atoms): 5 s on 8 vCPUs (AMD EPYC).", "RPBE single points on r²SCAN's structures, in the DFT code, 3 runs (132 atoms): 384 to 970 s each on 16 vCPUs (AMD EPYC 9755, Intel Xeon 6975P-C)."]}